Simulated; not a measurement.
{"fragment": "O3", "formula": "O3", "covered_by": "acac*, 4 in the cell, or 2.5 a nm²", "abbreviations": {"acac": "acetylacetonate, C5H7O2"}, "face": "Ru(0001)", "about": "Part of a network of reactions for the thermal atomic layer deposition of Ru on itself. The slab was cut from the crystal at rev-vdW-DF2's lattice (a = 2.711, c = 4.276 Å), and is 6.4 Å thick, with its lowest 50% of atoms held. In rev-vdW-DF2's tests of this slab with Cl, CO and an adatom, a finer k-mesh than the energies' moved an energy of adsorption by up to 0.01 eV (0.5%), a wider cell (where the site was the same) by 0.01 eV (0.6%), and more held layers by 0.07 eV (3.3%), where the percentages are of those energies' mean size.", "method": "Plane-wave PAW DFT in our DFT code. rev-vdW-DF2 made the structures and vibrations, from starts that learned potentials proposed, and r²SCAN+rVV10, optB88-vdW and RPBE are single points on those structures. optB88-vdW is close kin to rev-vdW-DF2, so their agreement shows little. RPBE has no dispersion, so it binds large fragments too weakly, to the slab and to each other. A star marks what is adsorbed. Energies are electronic, with no zero-point energy unless they say so. PET-MAD ran with D3 dispersion. The slab is Ru100, with its lowest 50 atoms held, in a cell of 1.59 nm² by 25 Å, with a dipole correction. Its k-mesh is 2×2 shifted for structures and 3×3 shifted for energies, which are extrapolated from a Gaussian smearing of 0.2 eV. Each energy had a search for lower electronic states. rev-vdW-DF2's also tested for a magnet, and the other methods have spin only where it found one. In a bond or a structure the slab's atoms are marked (s) and the layer's (l), and z is from the slab's highest atom under the layer alone. Atoms count as bonded within 1.22 times the sum of their covalent radii plus 0.1 Å, and hollows of different stacking aren't told apart. Wavenumbers are with the slab held still, so by the reduced mass the stretch of a bond to one of its atoms is too low, by up to about half where that atom is much the lighter. The layer is held still too, so the stretch of a heavy atom's bond to one of its light atoms can be several times too low. The layer's copies are spectators, and whatever the equation names is added to them. Every structure has that same count, which stay whole on the slab but are arranged anew, and its energy is taken against the layer alone, as its own search arranged it, which needn't be the lowest way. What is added can squeeze the spectators into the rest of a small cell, which can cost more than on a wide face at this coverage. Only a metal atom that is added, bare or in a complex, may bond to spectators, and not if one of its ligands is their like. Any other bond to one counts as another species, and so as another step. Whether such a layer would form, or last at a process's temperature, isn't tested here.", "the_layer_alone_in_rev-vdW-DF2": {"copies_by_their_bonds": {"C to 1 Ru (×2); O to 1 Ru (×2)": 2, "C to 1 Ru (×3); O to 1 Ru; O to 2 Ru": 1, "C to 1 Ru; H to 1 Ru (×2); O to 1 Ru (×2)": 1}}, "known_errors": ["Against 9 binding energies of H, O and small molecules on Ru, Rh and Ir, derived from measurements, the mean absolute error was 0.33 eV (29% of the mean size) in rev-vdW-DF2, 0.49 (43%) in r²SCAN+rVV10, 0.33 (29%) in optB88-vdW and 0.29 (25%) in RPBE. In rev-vdW-DF2, all of them were too strong. RPBE's error is mostly that of NH₃ and two alkanes, which it binds too weakly or not at all. In rev-vdW-DF2, 7 differences between them of over 0.2 eV (0.61 on average) were 25% off, and 100% had the right sign. So rev-vdW-DF2 missed our pass mark (0.2 eV and 25%, with differences under 50% off and 85% right in sign). Trends between faces are barely tested. No measured case had a halogen, a precursor or a large ligand, or was on Mo or a compound.", "That check is of clean faces. Among spectators only two values were checked, water's binding among O on Ru and CO's barrier to burning among O on Rh (with 0.44 of a layer, against the measured 0.5), and the mean absolute error was 0.18 eV (20% of the mean size) in rev-vdW-DF2, 0.33 (37%) in r²SCAN+rVV10, 0.18 (21%) in optB88-vdW and 0.27 (30%) in RPBE. These are too few for a pass.", "A lower arrangement may exist. A fragment that is no step's reactant has seldom had such a start.", "Of 161 random states and tops on covered faces, a search twice as long from another seed found one lower by over 0.1 eV for 29 (18%), by 1.12 eV at most, and only a higher one for 25. It found one for 1 of the 2 that had none.", "In 14 random cases with no spin in the narrower cells, VASP's r²SCAN+rVV10 gave the saddles' heights over their two ends within 0.008 eV of this program's on average (1.0% of their mean size), and 0.04 eV at worst."], "search": "The learned potential PET-MAD relaxed 56 starts, and then 48 changes to the lowest. The starts brought the free molecule down onto the layer or into a hole in it, or took its poses from the clean face, so a lower form may lie behind a barrier. Some were set aside, as it broke up (30 starts); it bonded to a spectator (5 starts). Another learned potential relaxed the lowest again. DFT relaxed 5 of the proposed structures.", "reaction": "O3(g) → O3*", "its_energy_eV": {"covered": {"rev-vdW-DF2": -1.18, "r²SCAN+rVV10": -1.38, "optB88-vdW": -1.28, "RPBE": -0.67, "range": "0.71 eV, 63% of their mean size (0.20 eV without RPBE)", "signs": "agree"}}, "entrance": "PET-MAD pressed the molecule through the layer onto the slab and lifted it off in several ways, and DFT relaxed only the highest point of the lowest one or two, with the height of its centre held and springs that keep its bonds from stretching far, which can raise it. A point whose layer then moved by over 0.8 Å is passed over, so the easiest way in may be lower. It lay 6.3 Å from the slab, and at -0.74 eV against the free molecule in rev-vdW-DF2. So no clear barrier over the gas was seen, but the potential may hide one further in. The layer moved by up to 0.6 Å in that relaxation, so a point further in may lie higher.", "in_rev-vdW-DF2": {"bonded": "it lies clear of the slab", "bonds_to_the_slab_Å": "none, and the nearest contact is 4.06 Å", "own_bonds_Å": {"O1–O2": 1.35, "O2–O3": 1.33}, "bader_charge_e": -0.66, "bader_charges_e": {"O1": -0.38, "O2": 0.07, "O3": -0.35}, "work_function_eV": {"the_layer_alone": 3.63, "with_it": 4.55}, "moment_of_the_cell_μB": 0.76, "wavenumbers_cm-1": "55 70 83 97 126 176 616 837 985", "to_the_nearest_spectators_Å": ["O1–H(l) 2.10", "O3–H(l) 2.11", "O1–H(l) 2.12"], "structure_Å": "O1 0.00 0.00 3.91; O2 -0.71 0.10 5.05; O3 -1.71 0.98 5.01; H(l) 1.11 -1.65 3.24; H(l) -0.39 2.53 4.45; H(l) -1.71 -0.13 2.67"}, "notes": ["On the clean face it relaxed to O2* + O*.", "Some of the clean face's values are from a cell of another width."], "doubts": ["Some of these results are doubtful; see the notes after them."], "notes_on_the_results": {"doubts": ["O3* has no bond to the surface, but a Bader charge of -0.66 e in rev-vdW-DF2. The energy of such a transfer of charge depends on the cell's area, and these functionals tend to overstate it.", "In rev-vdW-DF2 4 of 5 starts of O3* didn't stay as they were. The lowest of those became O2* + O*, 4.51 eV below the given state, which may be short-lived.", "On PET-MAD 35 of 56 starts of O3* broke up, so it may split where it reaches the slab, as most of those starts put it in a ready hole in the layer. Its state is only the lowest that stayed whole."]}, "run_times": ["a search for a fragment's layers with the learned potential PET-MAD (226 atoms): 8,138 s on 16 vCPUs (AMD EPYC).", "anneals by molecular dynamics, and relaxations with a learned potential, and not DFT (156 atoms): 108 s on one shared H100.", "relaxations with a learned potential, and not DFT, 2 runs (156 to 159 atoms): 3 to 4 s each on one shared H100.", "rev-vdW-DF2 relaxation of a slab in our DFT code, 10 runs (156 to 159 atoms): 301 to 1,738 s each on 16 vCPUs (AMD EPYC, Intel Xeon).", "a run of our DFT code that needed more memory, 2 runs (156 to 159 atoms): 382 to 742 s each on 16 vCPUs (AMD EPYC, Intel Xeon).", "rev-vdW-DF2 single point on a slab in our DFT code, with a search for lower electronic states, 3 runs (156 to 159 atoms): 546 to 1,170 s each on 32 vCPUs (AMD EPYC, Intel Xeon).", "a search for a fragment's poses with the learned potential PET-MAD (103 atoms): 929 s on 16 vCPUs (AMD EPYC).", "a search for a fragment's poses among spectators with the learned potential PET-MAD (159 atoms): 1,727 s on 16 vCPUs (Intel Xeon).", "rev-vdW-DF2 single point on a slab in our DFT code, with a search for lower electronic states, 4 runs (156 to 159 atoms): 96 to 5,144 s each on 16 vCPUs (AMD EPYC, Intel Xeon).", "r²SCAN+rVV10 single point on a slab in our DFT code, with a search for lower electronic states, 2 runs (156 atoms): 544 to 575 s each on 16 vCPUs (AMD EPYC).", "optB88-vdW single point on a slab in our DFT code, with a search for lower electronic states, 2 runs (156 atoms): 174 to 219 s each on 16 vCPUs (AMD EPYC).", "RPBE single point on a slab in our DFT code, with a search for lower electronic states, 2 runs (156 atoms): 143 to 151 s each on 16 vCPUs (AMD EPYC).", "rev-vdW-DF2 relaxation with a molecule's height held in our DFT code, with the learned potential PET-MAD choosing the steps, 2 runs (159 atoms): 337 to 429 s each on 16 vCPUs (AMD EPYC).", "r²SCAN+rVV10 single point on a slab in our DFT code, with a search for lower electronic states, 2 runs (159 atoms): 678 to 940 s each on 32 vCPUs (AMD EPYC, Intel Xeon).", "optB88-vdW single point on a slab in our DFT code, with a search for lower electronic states, 2 runs (159 atoms): 452 to 878 s each on 32 vCPUs (AMD EPYC, Intel Xeon).", "RPBE single point on a slab in our DFT code, with a search for lower electronic states, 2 runs (159 atoms): 435 to 476 s each on 32 vCPUs (AMD EPYC, Intel Xeon).", "rev-vdW-DF2 force constants of an adsorbate by finite differences in our DFT code (159 atoms): 5,150 s on 16 vCPUs (Intel Xeon)."]}